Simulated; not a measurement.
{"formula": "CuAl2Si2O7F2", "space_group": "Pnma", "property": "surface energy and band edges", "of": {"face": "(0 0 1)", "termination": "half a plane of O, with half a plane of O at 0.27 Å, Si2F2 (out of Al2Si2F2) at 0.95 Å, 2 O at 1.27 Å, 2 Al (out of Al2Si2F2) at 1.88 Å, Cu at 2.08 Å, 4 O at 2.37 Å, half a plane of O at 2.65 Å, half a plane of O at 2.87 Å and Cu at 3.15 Å beneath it as cut"}, "method": {"name": "r²SCAN on a slab, with HSE06 for the band edges that are marked so", "program": "dft"}, "notes": ["The cut isn't flat, but goes round some atoms.", "The cut breaks 9.6 Al–O (1.91 Å), 3.2 Al–F (1.81 Å) and 3.2 Cu–O (2.41 Å) bonds per nm², for the two new faces together.", "The slab is bare and stoichiometric. A learned potential (PET-OMat) chose its cut and starting positions, from which r²SCAN relaxed it, with its middle held.", "The remaining notes are on the crystal's structure and ground state.", "r²SCAN can choose the wrong magnetic order, or give one to a crystal that really has none."], "caution": "Some of these results are doubtful; see the notes after them.", "values": {"surface_energy_J_per_m2": null, "ionisation_energy_eV": null, "electron_affinity_eV": null}, "structure": {"cell": {"a": 8.866, "b": 14.056, "c": 4.757}, "sites": [["Cu", "4c", 0.1449, 0.25, 0.1381], ["Al", "8d", 0.1312, 0.0498, 0.0957], ["Si", "8d", 0.0616, 0.6464, 0.4044], ["O", "4c", 0.4753, 0.25, 0.7564], ["O", "8d", 0.0134, 0.5582, 0.2001], ["O", "8d", 0.0343, 0.1438, 0.3043], ["O", "8d", 0.2425, 0.6464, 0.4666], ["F", "8d", 0.2463, 0.5316, 0.8952]], "relaxed_in": "r²SCAN", "starting_structure": "a calculated one from the Materials Project", "slab": {"atoms": 280, "thickness_A": 23.8, "surface_cell": {"a": 8.87, "b": 14.06, "gamma": 90.0}}}, "ground_state": {"method": "r²SCAN", "program": "dft", "energy_above_hull_meV_per_atom": 7, "magnetic_order": "antiferromagnetic"}, "notes_on_the_results": {"notes": ["The slab, or the cell that it's set against, may not have kept the crystal's state of spins and orbitals, since the slab has under a quarter of that cell's gap. So its figures are unreliable, and none is given as a value.", "The remaining notes are on the crystal's structure and ground state.", "Without a U, the gap in r²SCAN of a compound with moments on an open d shell can be several times too narrow."], "on_the_method": {"known_error": "None applies, since it gives no value."}}, "run_times": {"this_property": ["The learned potential PET-OMat, first guess at the structure, which DFT may not use (56 atoms): 8 s on 4 vCPUs (AMD EPYC).", "The learned potential PET-OMat, screening and relaxations of candidate slabs, 6 runs: from 10 s (at most 96 atoms) to 20 min (at most 200 atoms, 11 faces) on 16 vCPUs (Intel Xeon), summing to 34 min.", "r²SCAN relaxation in a fixed cell, 5 runs (spin-polarised, cell with vacuum): from 49 s (56 atoms, 8 k-points, 6 steps) to 9.5 min (168 atoms, 15 k-points, 5 steps) on 16 vCPUs (Intel Xeon), summing to 26 min.", "r²SCAN relaxation in a fixed cell, 2 runs (280 atoms, spin-polarised, cell with vacuum, 6 steps): 8.8 min (6 k-points) and 15 min (15 k-points) on 32 vCPUs (Intel Xeon).", "r²SCAN single point, 11 runs (spin-polarised): from 12 s (56 atoms, 6 k-points, cell with vacuum) to 19 min (168 atoms, 28 k-points, cell with vacuum) on 16 vCPUs, summing to 46 min.", "r²SCAN single point (280 atoms, 28 k-points, spin-polarised, cell with vacuum): 21 min on 32 vCPUs (Intel Xeon).", "r²SCAN single point with band energies, 3 runs (spin-polarised): from 12 s (56 atoms, 18 k-points, bands at 1 k-point) to 16 min (280 atoms, 8 k-points, bands at 14 k-points, cell with vacuum) on 16 vCPUs, summing to 20 min.", "r²SCAN single point with band energies (280 atoms, 28 k-points, bands at 14 k-points, spin-polarised, cell with vacuum): 23 min on 32 vCPUs (Intel Xeon).", "HSE06 single point with band energies (56 atoms, 18 k-points, bands at 5 k-points, spin-polarised): 1.7 min on 32 vCPUs (Intel Xeon).", "HSE06 single point, 2 runs (spin-polarised, cell with vacuum): 75 s (56 atoms, 6 k-points) and 40 min (168 atoms, 4 k-points) on 16 vCPUs.", "HSE06 single point (168 atoms, 6 k-points, spin-polarised, cell with vacuum): 28 min on 32 vCPUs (Intel Xeon).", "Together these used 97 vCPU-hours.", "These runs were for 3 cuts of its faces together."]}}